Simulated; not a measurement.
{"material": "amorphous B₄₅Zn₂₂Al₁₇Ca₁₆ oxide", "family": "silicate glasses and oxynitrides", "design": {"base": "B", "second": "Al", "second_percent": 17, "third": "Ca", "third_percent": 16, "fourth": "Zn", "fourth_percent": 22, "nitrogen": 0}, "nominal_atomic_percent": {"Al": 7.36, "B": 19.48, "Ca": 6.93, "O": 56.71, "Zn": 9.52}, "method": "One cell of this glass, which learned potentials quenched from the melt and DFT then relaxed. One cell's values scatter about the glass's. Springs kept the hot anions from pairing. So fast a quench leaves more disorder than a real glass has, and the composition may really crystallise or unmix. VASP then calculated the cells in r²SCAN+rVV10 at one k-point, without spin. A cell counts as relaxed if no force is over 0.15 eV/Å. A learned potential proposes how the ions follow a strain or a field, and directions in which it slides are pinned. That can leave one cell's modulus a fifth too high. The moduli are Voigt's averages, an upper bound. Neighbours are counted within 1.32 times the cation's usual distance to its three nearest anions, and their means are over the cations. The mean bond length averages each kind of bond's median. The formation energy is from the elements' crystals and molecules, whose runs had their own cutoff and k-meshes, with no correction. The electrons' responses are plain r²SCAN's. The spectrum is of independent electrons on a finer mesh, with the empty bands raised by HSE06's shift. Tauc's line is fitted where α is 30,000 to 200,000 per cm, and no gap is given where it ends well below the cells' lowest transitions. The index is at 633 nm, from ε∞ in a finite field, with that spectrum's dispersion.", "check_against_measurements": {"summary": "Against measurements on dense films and bulk glasses of oxides and oxynitrides, this method's mean error, and its root-mean-square error in a change, were: density 1% low and 5% (45 cases); Young's modulus 18% low and 21% (29 cases); index 1% high and 3% (34 cases); dielectric constant κ 3% low and 37% (76 cases); Tauc gap 13% low and 23% (31 cases, and 1 with no value). Over amorphous materials of all sorts, they were 1% high and 2% for 50 bond lengths, and 1% high and 13% for 53 coordination numbers. No formation energy or thermal conductivity was compared.", "properties": {"density": {"bar": "met", "least_change_taken_as_resolved": "12%"}, "Young's modulus": {"bar": "missed, with an error in a change of 21% (23% among films), against a bar of 11% and 64% for predicting no change", "least_change_taken_as_resolved": "26%"}, "refractive index": {"bar": "missed, with an error in a change of 4.1% among films, against a bar of 3.5% and 19% for predicting no change", "least_change_taken_as_resolved": "7%"}, "dielectric constant κ": {"bar": "missed, with an error in a change of 37% (45% among films), against a bar of 15% and 90% for predicting no change", "least_change_taken_as_resolved": "57%"}, "Tauc gap": {"bar": "missed, with an error in a change of 23%, against a bar of 9% and 39% for predicting no change", "least_change_taken_as_resolved": "26%"}, "mean bond length": {"bar": "missed, with an error in a change of 2.7% among films, against a bar of 2% and 22% for predicting no change", "least_change_taken_as_resolved": "4%"}, "mean coordination number": {"bar": "missed, with an error in a change of 13% (15% among films), against a bar of 10% and 69% for predicting no change", "least_change_taken_as_resolved": "17%"}}}, "atoms_in_the_cell": {"Al": 8, "B": 20, "Ca": 7, "O": 58, "Zn": 9}, "density_g_per_cm3": 3.018, "youngs_modulus_gpa": 59.508, "mean_coordination": 4.136, "mean_bond_length_angstrom": 1.85, "formation_energy_ev_per_atom": -2.644, "bulk_modulus_gpa": 58.721, "shear_modulus_gpa": 22.353, "failures": [], "structure_from_the_learned_potential": {"cubic_cell_side_angstrom": 10.705, "positions_angstrom": {"Al": [[2.759, 10.526, 0.435], [0.87, 4.541, 9.859], [6.45, 0.762, 4.857], [0.482, 1.913, 9.886], [1.91, 3.637, 7.133], [0.842, 8.996, 2.519], [5.616, 6.896, 1.846], [3.5, 5.145, 0.701]], "B": [[10.072, 6.881, 9.971], [9.382, 1.313, 4.728], [4.25, 9.184, 8.888], [4.716, 10.658, 6.831], [5.354, 9.232, 3.285], [5.0, 2.757, 10.574], [4.17, 1.657, 1.886], [6.921, 8.476, 6.367], [8.098, 3.946, 8.436], [9.371, 7.855, 5.135], [4.804, 7.009, 4.415], [6.447, 3.604, 5.147], [2.774, 3.359, 2.819], [0.182, 9.952, 5.112], [1.252, 8.76, 7.131], [10.401, 3.548, 5.239], [10.485, 6.65, 1.792], [8.631, 1.502, 8.491], [8.323, 1.74, 1.712], [10.095, 0.3, 1.363]], "Ca": [[8.101, 9.517, 3.13], [6.316, 0.126, 10.326], [9.989, 9.866, 8.92], [10.649, 3.49, 2.433], [2.407, 7.659, 10.276], [2.102, 1.326, 5.19], [6.067, 3.949, 2.565]], "O": [[9.672, 5.56, 2.0], [3.149, 2.428, 6.918], [1.804, 2.769, 3.505], [5.675, 0.872, 6.455], [4.021, 9.667, 10.178], [4.211, 6.72, 0.858], [5.079, 6.188, 3.414], [2.122, 1.018, 9.986], [9.798, 9.105, 4.752], [1.908, 9.216, 1.172], [10.368, 4.842, 4.773], [10.441, 5.769, 9.26], [7.084, 7.501, 7.166], [6.946, 5.845, 1.587], [4.779, 4.017, 0.234], [0.405, 7.307, 2.793], [5.137, 1.771, 0.868], [4.476, 8.407, 4.063], [6.802, 9.426, 5.576], [1.964, 7.889, 6.275], [4.063, 2.723, 2.748], [1.338, 9.7, 4.116], [7.956, 0.382, 8.826], [2.293, 5.431, 10.219], [7.115, 4.697, 4.611], [7.615, 0.641, 1.371], [4.927, 10.121, 8.101], [10.696, 7.123, 0.491], [1.363, 3.261, 8.752], [6.294, 2.477, 4.408], [0.611, 9.838, 6.509], [7.927, 2.603, 7.904], [9.454, 2.706, 4.66], [0.627, 3.084, 6.083], [2.632, 4.493, 2.096], [3.626, 10.423, 6.092], [9.19, 7.751, 9.433], [8.203, 0.666, 4.577], [9.69, 1.445, 2.067], [6.012, 8.605, 2.257], [9.899, 7.246, 6.26], [10.538, 0.43, 0.107], [10.061, 9.812, 2.028], [5.799, 3.852, 6.329], [8.032, 4.972, 7.533], [4.837, 6.729, 5.737], [8.387, 7.353, 4.35], [5.081, 2.212, 9.313], [5.63, 10.508, 3.602], [2.185, 5.321, 6.859], [7.999, 3.058, 1.807], [8.226, 4.008, 9.743], [3.342, 0.627, 1.873], [9.994, 1.563, 8.584], [3.974, 7.928, 8.545], [0.263, 3.318, 0.257], [10.561, 0.653, 4.914], [1.192, 8.634, 8.46]], "Zn": [[3.166, 1.786, 8.65], [5.91, 2.454, 7.579], [8.895, 6.642, 7.847], [2.908, 9.025, 5.021], [3.423, 6.776, 7.112], [8.226, 4.806, 0.688], [0.737, 6.112, 5.9], [8.685, 5.539, 3.809], [6.518, 5.692, 6.353]]}}, "structure_relaxed_by_dft": {"cubic_cell_side_angstrom": 10.704, "positions_angstrom": {"Al": [[2.755, 10.521, 0.447], [0.865, 4.533, 9.864], [6.451, 0.755, 4.849], [0.482, 1.904, 9.884], [1.914, 3.635, 7.14], [0.848, 8.987, 2.533], [5.622, 6.889, 1.827], [3.485, 5.153, 0.711]], "B": [[10.075, 6.889, 9.98], [9.383, 1.317, 4.71], [4.247, 9.181, 8.892], [4.705, 10.661, 6.826], [5.349, 9.231, 3.261], [5.003, 2.755, 10.582], [4.169, 1.666, 1.904], [6.905, 8.503, 6.372], [8.096, 3.937, 8.432], [9.363, 7.852, 5.134], [4.805, 7.002, 4.399], [6.447, 3.609, 5.144], [2.767, 3.376, 2.841], [0.177, 9.95, 5.112], [1.246, 8.749, 7.132], [10.408, 3.551, 5.238], [10.495, 6.643, 1.807], [8.622, 1.498, 8.469], [8.338, 1.736, 1.713], [10.096, 0.285, 1.363]], "Ca": [[8.099, 9.516, 3.122], [6.316, 0.153, 10.313], [9.996, 9.874, 8.893], [10.645, 3.479, 2.436], [2.41, 7.661, 10.285], [2.096, 1.325, 5.207], [6.081, 3.937, 2.561]], "O": [[9.676, 5.55, 2.004], [3.16, 2.427, 6.929], [1.801, 2.79, 3.542], [5.667, 0.873, 6.444], [4.014, 9.674, 10.182], [4.204, 6.723, 0.857], [5.087, 6.18, 3.395], [2.117, 1.011, 9.993], [9.789, 9.104, 4.747], [1.914, 9.208, 1.187], [10.381, 4.849, 4.77], [10.432, 5.764, 9.279], [7.074, 7.525, 7.168], [6.942, 5.827, 1.554], [4.746, 4.012, 0.234], [0.423, 7.295, 2.813], [5.153, 1.775, 0.892], [4.468, 8.402, 4.035], [6.8, 9.45, 5.571], [1.957, 7.88, 6.268], [4.062, 2.741, 2.758], [1.339, 9.698, 4.124], [7.945, 0.374, 8.799], [2.276, 5.433, 10.23], [7.125, 4.702, 4.609], [7.637, 0.635, 1.35], [4.915, 10.12, 8.096], [10.683, 7.135, 0.51], [1.363, 3.252, 8.757], [6.295, 2.477, 4.41], [0.596, 9.831, 6.519], [7.917, 2.601, 7.879], [9.465, 2.712, 4.64], [0.624, 3.085, 6.098], [2.618, 4.504, 2.107], [3.61, 10.427, 6.091], [9.199, 7.765, 9.432], [8.201, 0.672, 4.555], [9.704, 1.432, 2.079], [6.026, 8.593, 2.248], [9.897, 7.241, 6.255], [10.531, 0.422, 0.102], [10.064, 9.793, 2.03], [5.785, 3.874, 6.321], [8.022, 4.988, 7.556], [4.833, 6.736, 5.726], [8.369, 7.35, 4.351], [5.102, 2.202, 9.323], [5.626, 10.51, 3.585], [2.189, 5.317, 6.865], [8.014, 3.055, 1.807], [8.234, 3.956, 9.746], [3.327, 0.647, 1.875], [9.987, 1.566, 8.582], [3.977, 7.919, 8.557], [0.265, 3.307, 0.264], [10.56, 0.656, 4.914], [1.193, 8.619, 8.464]], "Zn": [[3.175, 1.788, 8.671], [5.883, 2.461, 7.56], [8.893, 6.655, 7.846], [2.923, 9.016, 5.018], [3.421, 6.774, 7.124], [8.249, 4.801, 0.671], [0.76, 6.123, 5.873], [8.697, 5.536, 3.815], [6.528, 5.713, 6.343]]}}, "run_times": ["melt and quench on the learned potential PET-MAD-S 1.6 (with VASP's single points, to correct its pressure), 6 runs (97 to 102 atoms): 5,759 to 9,023 s each on 4 vCPUs (AMD EPYC).", "r²SCAN+rVV10 relaxation in VASP, 6 runs (97 to 102 atoms): 455 to 2,091 s each on 16 vCPUs (AMD EPYC, Intel Xeon).", "r²SCAN response to a field in VASP, 4 runs (97 to 102 atoms): 1,393 to 2,448 s each on 16 vCPUs (AMD EPYC, Intel Xeon).", "r²SCAN+rVV10 force constants in VASP, 4 runs (97 to 102 atoms): 1,008 to 1,503 s each on 16 vCPUs (AMD EPYC, Intel Xeon).", "r²SCAN+rVV10 elastic constants in VASP, 6 runs (97 to 102 atoms): 1,540 to 2,767 s each on 16 vCPUs (AMD EPYC, Intel Xeon).", "HSE06 levels in VASP, 4 runs (97 to 102 atoms): 170 to 220 s each on 16 vCPUs (AMD EPYC).", "r²SCAN optical spectrum in VASP, 4 runs (97 to 102 atoms): 462 to 792 s each on 16 vCPUs (AMD EPYC)."]}